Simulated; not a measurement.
{"formula": "Fr2LiYBr6", "space_group": "Fm-3m", "property": "band gap", "method": {"name": "HSE06, without phonons or spin–orbit coupling, but for the values that name the coupling", "program": "dft"}, "notes": ["The change that spin–orbit coupling makes to the gap is from HSE06 made self-consistent with it.", "The remaining notes are on the crystal's structure and ground state.", "Nearly all the compounds of Fr from which the hull is built are copies of like elements' compounds, so a missing competing phase is likelier than usual."], "structure": {"cell": {"a": 11.024}, "sites": [["Fr", "8c", 0.25, 0.25, 0.25], ["Li", "4a", 0, 0, 0], ["Y", "4b", 0.5, 0.5, 0.5], ["Br", "24e", 0.248, 0, 0]], "relaxed_in": "r²SCAN+rVV10", "starting_structure": "a guess, made by putting other elements into another crystal's structure, with its cell estimated from like compounds, by learned potentials and a fit to DFT's volumes"}, "values": {"band_gap_eV": 5.31, "gap_type": "direct", "valence_top_at": "Γ", "conduction_bottom_at": "Γ", "least_direct_gap_eV": 5.31, "band_gap_with_spin_orbit_eV": 5.18, "least_direct_gap_with_spin_orbit_eV": 5.18}, "ground_state": {"method": "r²SCAN+rVV10", "program": "dft", "energy_above_hull_meV_per_atom": 0, "band_gap_eV": 4.55, "band_gap_with_spin_orbit_eV": 4.44, "magnetic_order": "none"}, "notes_on_the_results": {"on_the_method": {"known_error": "In our tests on ten ionic halides to which it gave 4 to 6 eV, HSE06 was 1.1 to 2.6 eV narrower than the measured band gap."}}, "run_times": {"this_property": ["HSE06 single point with band energies (10 atoms, 16 k-points, bands at 2 k-points): 9 s on 16 vCPUs (AMD EPYC).", "HSE06 single point (10 atoms, 16 k-points): 12 s on 16 vCPUs (Intel Xeon).", "HSE06+SOC single point (10 atoms, 16 k-points): 1.7 min on 32 vCPUs (Intel Xeon).", "Together these used 60 vCPU-minutes."]}}